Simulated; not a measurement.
{"formula": "MgCoMnF6", "space_group": "P-31c", "property": "a calculation that gave no result", "of": {"calculation": "magnetocrystalline anisotropy", "settings": {"functional": "r2SCAN", "self-consistent": false}}, "method": {"name": "magnetocrystalline anisotropy, for the crystal as relaxed in r²SCAN+U (U = 2.3 eV on Co and 1.7 eV on Mn)", "program": "dft"}, "notes": ["The remaining notes are on the crystal's structure and ground state.", "In our tests on five chlorides and bromides, the gap in r²SCAN with a U was up to 1.5 eV too narrow. We have tested no fluoride, whose gap may be several eV too narrow.", "r²SCAN+U can choose the wrong magnetic order, or give one to a crystal that really has none."], "structure": {"cell": {"a": 5.193, "c": 9.076}, "sites": [["Mg", "2c", "1/3", "2/3", 0.25], ["Co", "2d", "2/3", "1/3", 0.25], ["Mn", "2b", 0, 0, 0], ["F", "12i", 0.0088, 0.3459, 0.1331]], "relaxed_in": "r²SCAN+U (U = 2.3 eV on Co and 1.7 eV on Mn)", "starting_structure": "a calculated one from the Alexandria database"}, "ground_state": {"method": "r²SCAN+U", "program": "dft", "energy_above_hull_meV_per_atom": 19, "magnetic_order": "ferrimagnetic"}, "notes_on_the_results": {"notes": ["The anisotropy is not settled, since the spins' response to spin–orbit coupling comes out unstable. An unstable response may be the method's fault, or the calculated collinear order may be no minimum."]}, "run_times": {"this_calculation": ["r²SCAN single point with force-theorem magnetic anisotropy, stopped by an error, 3 runs (18 atoms, 48 k-points, spin-polarised): 14 to 32 s each on 16 vCPUs (AMD EPYC), summing to 67 s."]}}